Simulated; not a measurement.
{"formula": "K2MnSnF6", "space_group": "R-3", "property": "refractive index and optical absorption", "method": {"name": "r²SCAN+U by independent particles, moved to HSE06's gap, without excitons, local fields, phonons or spin–orbit coupling", "program": "dft", "known_error": "We have no test on magnets, and in our tests on 54 other crystals with direct gaps over 1.2 eV, it missed the refractive index measured below the gap by 3% on average."}, "notes": ["In a magnet one shift for all transitions is crude, and those within an ion's own shell, which colour many such crystals, are missing.", "The onsets share the error of HSE06's gap. We have no test on such salts of divalent manganese, and in our tests on ten ionic halides without moments, to which it gave 4 to 6 eV, HSE06 was 1.1 to 2.6 eV narrower than the measured band gap.", "The remaining notes are on the crystal's structure and ground state.", "In our tests on five chlorides and bromides, the gap in r²SCAN with a U was up to 1.5 eV too narrow. We have tested no fluoride, whose gap may be several eV too narrow.", "r²SCAN+U can choose the wrong magnetic order, or give one to a crystal that really has none."], "caution": "Some of these results are doubtful; see the notes after them.", "values": {"refractive_index_at_long_wavelengths": 1.62, "electronic_permittivity": 2.62, "refractive_index_at_589_nm": 1.65, "refractive_index_at_589_nm_by_polarisation": {"across c": 1.65, "along c": 1.66}, "birefringence_at_long_wavelengths": 0.004, "birefringence_at_589_nm": 0.011, "abbe_number": 24, "onset_of_direct_absorption_at_1_per_μm_eV": 4.46, "onset_above_band_gap_eV": 0.35, "onset_of_direct_absorption_at_10_per_μm_eV": 4.68, "direct_absorption_at_589_nm_per_μm": 0, "efficiency_of_an_ideal_solar_cell_0.5_μm_thick_by_direct_absorption_percent": 0.0}, "structure": {"cell": {"a": 6.274, "c": 14.706}, "sites": [["K", "6c", 0, 0, 0.2418], ["Mn", "3a", 0, 0, 0], ["Sn", "3b", 0, 0, 0.5], ["F", "18f", 0.0266, 0.4358, 0.7491]], "relaxed_in": "r²SCAN+U (U = 1.7 eV on Mn)", "starting_structure": "a calculated one from the Alexandria database"}, "ground_state": {"method": "r²SCAN+U", "program": "dft", "energy_above_hull_meV_per_atom": 95, "magnetic_order": "antiferromagnetic"}, "notes_on_the_results": {"notes": ["Every transition is moved up by 0.85 eV, which makes the least direct gap 4.15 eV, as in HSE06. The band gap in HSE06 is 4.10 eV, and without phonons nothing is absorbed between the two.", "The transition across r²SCAN+U's least direct gap is forbidden or nearly so: its Kane energy 2|p|²/m is under 0.01 eV. The first transition at that point whose mean Kane energy is 1 eV or more lies 0.87 eV higher.", "Direct absorption that is under 1 per μm, but can still matter in a thick piece, begins at the least direct gap of 4.15 eV.", "Some polarisation reaches 1 per μm at 4.28 eV, and at 4.58 eV all of them do, a spread of 0.31 eV. By axis, it is first reached at 4.55 eV across c and 4.28 eV along c.", "Up to 11 eV, the mean ε₂, smoothed by 0.1 eV, has 6 peaks, of which the lowest in energy and the most prominent are 1.8 at 4.9 eV, 3.4 at 5.7 eV, 1.7 at 6.9 eV and 1.8 at 9.7 eV.", "The order of its spins splits polarisations that the given structure makes alike, so the spread of the onsets is unsure, and the birefringence may owe something to that order."]}, "run_times": {"this_property": ["HSE06 single point with band energies (20 atoms, 18 k-points, bands at 7 k-points, spin-polarised): 38 s on 16 vCPUs (AMD EPYC).", "r²SCAN+U single point with independent-particle optics (20 atoms, 108 k-points, 167 bands, k·p interpolation between the k-points, spin-polarised): 59 s on 16 vCPUs (AMD EPYC).", "r²SCAN+U single point with independent-particle optics (20 atoms, 108 k-points, 1 k-point for the optics, 44 empty bands, spin-polarised): 35 s on 16 vCPUs (AMD EPYC).", "Together these used 35 vCPU-minutes."]}}